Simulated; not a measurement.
{"formula": "Fe4RuAl5", "space_group": "P4/mmm", "property": "magnetocrystalline anisotropy and orbital moments", "method": {"name": "r²SCAN with spin–orbit coupling, in the projected form, by second variation, summed by tetrahedra", "program": "dft", "known_error": "On 20 ferromagnetic metals in our tests, given their measured structures and orders, it had the measured easy direction for 16 and the anisotropy constant within a factor of two for 10, but another order can reverse its sign. r²SCAN has no unique form for spins that can tilt. On 60 random magnets with small cells, in the DFT code but with smearing, older PAW data and coarser k-meshes, the spin–orbit part in its multicollinear form, which we trust less, differed from the projected form's by a median of 21%, and had the other sign for 6. In the projected form, second variation came within 10% of self-consistent runs for 56 of the 58 of those that had both."}, "notes": ["These values belong to the calculated collinear order, which may well not be the real one, and another order would have others.", "The anisotropy is for 0 K, and includes the dipolar energy. We haven't tested the orbital moments against measurements.", "The remaining notes are on the crystal's structure and ground state.", "r²SCAN puts the magnetic metals Cr, Fe and Co too low in energy beside many of their compounds, so one that has been made can seem unstable, most of all where that element is among its competing phases.", "r²SCAN can give a metal moments that are too large, or that the real one lacks, and can choose the wrong order."], "caution": "The crystal's structure or ground state is in some doubt; see the notes after the results.", "structure": {"cell": {"a": 3.053, "c": 13.634}, "sites": [["Fe", "2g", 0, 0, 0.2114], ["Fe", "2g", 0, 0, 0.3956], ["Ru", "1a", 0, 0, 0], ["Al", "1d", 0.5, 0.5, 0.5], ["Al", "2h", 0.5, 0.5, 0.1016], ["Al", "2h", 0.5, 0.5, 0.3023]], "relaxed_in": "r²SCAN", "starting_structure": "a calculated one from the Alexandria database"}, "values": {"anisotropy_constant_MJ_per_m3": 1.07, "anisotropy_energy_meV_per_magnetic_atom": 0.21, "easy_axis": "a", "hard_axis": "b", "direction_is_clear_of_the_k_point_error": true, "orbital_moments_μB": {"spins along a": {"Fe1": 0.055, "Fe2": 0.048}, "spins along c": {"Fe1": 0.042, "Fe2": 0.04}}}, "ground_state": {"method": "r²SCAN", "program": "dft", "energy_above_hull_meV_per_atom": 80, "magnetic_order": "antiferromagnetic"}, "notes_on_the_results": {"notes": ["In the calculated order, spins are parallel out to 2.51 Å, and opposed in all of the Fe2–Fe2 pairs at 2.85 Å and in half of the Fe1–Fe1 pairs at 3.05 Å. An element's sites are numbered as they come in the structure. The real crystal's pattern can be another.", "Spin–orbit coupling is added to the collinear state by second variation. In r²SCAN the spin moments within atomic spheres are Fe1 ±2.25, Fe2 ±2.13 μB.", "The easiest direction is a. Spins along c cost 0.213 meV per magnetic atom more, and along b, the hardest, 0.252. The barrier between the first two is K = 1.07 MJ/m³, to within about 0.01 from the k-points and how they are summed. The order has less symmetry than the crystal, and this is for the domain whose spins are reversed by the shortest step along b and kept by that along a.", "In meV per magnetic atom, the energy along c less that along a is made of +0.204 from spin–orbit coupling in second variation with smearing, +0.005 from removing the smearing and +0.004 from the dipolar fields between the atoms (without a sample's shape). Half the change in each element's spin–orbit energy is Fe +0.178, Ru +0.027, Al −0.002. That splits what two elements cause together equally between them, and would add up to the first part if second order were exact.", "Orbital moments are means over a site's atoms, projected on orthogonalised (Löwdin) atomic orbitals, in second variation, and positive where parallel to the atom's spin.", "The dipolar part is summed over the spin density of the run without spin–orbit coupling. It leaves out each atom's field on itself, taking an atom to be all the points that lie nearest to it. With touching spheres as the atoms, it would be +0.003 meV per magnetic atom, in place of +0.004.", "In its projected form, r²SCAN sees the spin density only along the direction that is being tested, so a tilt of the spins away from that direction has no exchange field.", "The finest k-mesh has 1,728 points. The directions' energies are summed on it by tetrahedra, which have no smearing but converge more slowly with the k-mesh. The density, the spin and orbital moments and the elements' shares have a Gaussian smearing of 0.1 eV. The PAW data and the cutoff, of 561 eV, are the defaults of the DFT code.", "The remaining notes are on the crystal's structure and ground state.", "The pattern of the opposed spins is in doubt, since the order that was lowest in rougher runs seems to lack a change of structure by which the ground state gained.", "In its magnetic order, a distortion strains the crystal by up to 2.7%, which is averaged out in the structure that is given."]}, "run_times": {"this_property": ["r²SCAN single point (20 atoms, 216 k-points, spin-polarised): 34 s on 8 vCPUs (Intel Xeon).", "NumPy and SciPy, dipolar sum over the spin density: 12 s on 8 vCPUs (Intel Xeon).", "r²SCAN single point with force-theorem magnetic anisotropy, continued from the converged state (20 atoms, 216 k-points, 1,728-point k-mesh for the non-self-consistent bands, spin-polarised): 7.2 min on 8 vCPUs (Intel Xeon).", "Together these used 63 vCPU-minutes."]}}